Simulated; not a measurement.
{"formula": "KAg2RhF6", "space_group": "R-3", "property": "effective masses", "method": {"name": "r²SCAN without spin–orbit coupling or phonons, as the bare bands' conductivity masses, averaged over each edge's carriers at 300 K", "program": "The DFT code and BoltzTraP2 26.3.1"}, "notes": ["A carrier's mass is the harmonic mean over directions.", "The distance to the next band is the least at one k-point, among the states within 0.1 eV of the edge.", "Coordinates of k are in the reciprocal axes of the conventional cell.", "The remaining notes are on the crystal's structure and ground state.", "r²SCAN puts Cu's and Ag's filled d levels too high, so such a compound's gap is typically 1 to 2 eV too narrow, and can close."], "caution": "Some of these results are doubtful; see the notes after them.", "values": {"electron_mass_mₑ": 0.61, "electron_masses_by_direction_mₑ": {"in the ab plane": 0.6, "along c": 0.63}, "electron_density_of_states_mass_mₑ": 0.6, "effective_density_of_conduction_states_at_300_K_per_cm3": 1.2e+19, "conduction_bottom_at": "Γ", "distance_to_the_next_conduction_band_eV": 0.53, "hole_mass_mₑ": 11, "hole_masses_by_direction_mₑ": {"in the ab plane": 9.7, "along c": 14}, "hole_density_of_states_mass_mₑ": 18, "effective_density_of_valence_states_at_300_K_per_cm3": 1.9e+21, "valence_top_at": "zone-boundary point k = (0, 0.5, 1)", "distance_to_the_next_valence_band_eV": 0.0}, "structure": {"cell": {"a": 6.153, "c": 14.189}, "sites": [["K", "3a", 0, 0, 0], ["Ag", "6c", 0, 0, 0.2678], ["Rh", "3b", 0, 0, 0.5], ["F", "18f", 0.0061, 0.267, 0.5804]], "relaxed_in": "r²SCAN", "starting_structure": "a calculated one from the Alexandria database"}, "ground_state": {"method": "r²SCAN", "program": "dft", "energy_above_hull_meV_per_atom": 31, "magnetic_order": "none"}, "notes_on_the_results": {"notes": ["The gap of these bands, 2.11 eV, is well under HSE06's with spin–orbit coupling, 3.74, but HSE06 can overstate the gaps of such compounds, so either may be the nearer."], "on_the_method": {"known_error": "We have no test on bands as narrow as its holes', whose masses depend strongly on the functional, and whose real carriers often hop as small polarons."}}, "run_times": {"this_property": ["r²SCAN single point with band energies, 2 runs (10 atoms, 4×4×4 k-mesh): 12 s (bands at 60 k-points) and 18 s (bands at 105 k-points) on 4 vCPUs (Intel Xeon).", "r²SCAN single point with band energies, 3 runs (10 atoms, 4×4×4 k-mesh): from 5 s (bands at 299 k-points) to 17 s (bands at 320 k-points) on 16 vCPUs, summing to 29 s.", "BoltzTraP2, band interpolation and Boltzmann transport (10 atoms, 4 bands, 424 irreducible k-points): 7 s on 4 vCPUs (AMD EPYC).", "Together these used 10 vCPU-minutes."]}}